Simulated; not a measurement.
{"formula": "AgTi2(PO4)3", "space_group": "R-3c", "property": "elastic stiffness", "method": {"name": "r²SCAN, from the stresses under strains of about 1% with the atoms relaxed, at 0 K", "program": "dft", "known_error": "In our tests of r²SCAN on semiconductors and insulators without moments, the bulk modulus was typically 6% from the measured one (167 crystals), and the shear modulus 4%, mostly too high (57)."}, "notes": ["The constants are the independent ones, in Voigt's notation, with x along a and y in the plane of a and b.", "The first three moduli are a polycrystal's, as Hill's means of Reuss's and Voigt's bounds, and they give the sound speeds and the Debye temperature. The hydrostatic bulk modulus is a single crystal's, in the limit of zero pressure. The minimum conductivity is Cahill's estimate of what vibrations alone would carry in the same solid fully disordered, at high temperature, and isn't the crystal's.", "An elastically stable crystal can still have unstable vibrations.", "The remaining notes are on the crystal's structure and ground state.", "r²SCAN puts Cu's and Ag's filled d levels too high, so such a compound's gap is typically 0.8 to 1.5 eV too narrow, and can close."], "values": {"bulk_modulus_GPa": 139, "shear_modulus_GPa": 57.6, "young_modulus_GPa": 152, "poisson_ratio": 0.32, "elastically_stable": true, "elastic_constants_GPa": {"C11": 232, "C12": 105, "C13": 99.0, "C33": 192, "C44": 56.1, "C14": -11.0}, "density_g_per_cm3": 3.49, "hydrostatic_bulk_modulus_GPa": 139, "bulk_modulus_bounds_GPa": [139, 140], "shear_modulus_bounds_GPa": [56.6, 58.6], "universal_anisotropy_index": 0.19, "bulk_over_shear_modulus": 2.42, "young_moduli_along_x_y_z_GPa": [161, 161, 133], "linear_compressibilities_along_x_y_z_per_TPa": [2.06, 2.06, 3.09], "longitudinal_sound_speed_km_per_s": 7.87, "transverse_sound_speed_km_per_s": 4.06, "mean_sound_speed_km_per_s": 4.55, "debye_temperature_K": 577, "minimum_lattice_thermal_conductivity_W_per_m_K": 1.6}, "structure": {"cell": {"a": 8.536, "c": 22.074}, "sites": [["Ag", "6b", 0, 0, 0], ["Ti", "12c", 0, 0, 0.1455], ["P", "18e", 0.2859, 0, 0.25], ["O", "36f", 0.0269, 0.1981, 0.1935], ["O", "36f", 0.0285, 0.1935, 0.9098]], "relaxed_in": "r²SCAN", "starting_structure": "a calculated one from the Materials Cloud three-dimensional crystals database, as copied in the data set Massive Atomic Diversity"}, "ground_state": {"method": "r²SCAN", "program": "dft", "energy_above_hull_meV_per_atom": 0, "magnetic_order": "none"}, "run_times": {"this_property": ["r²SCAN relaxation in a fixed cell for the elastic constants, 5 runs (36 atoms, 50 k-points): from 17 s (4 steps) to 53 s (8 steps) on 16 vCPUs (AMD EPYC), summing to 3.0 min."]}}